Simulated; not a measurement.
{"formula": "HgZnTe2", "space_group": "Cm", "property": "Seebeck coefficient against doping and temperature", "of": {"carriers": "holes"}, "method": {"name": "Boltzmann equation at a constant relaxation time, on r²SCAN's bands with spin–orbit coupling and without rVV10", "program": "The DFT code and BoltzTraP2 26.3.1", "known_error": "In our tests on 18 doped crystals with gaps under 1 eV in r²SCAN, it missed 76 measured coefficients by 24 μV/K in the median, and nine in ten by under 100."}, "notes": ["BoltzTraP2 interpolated the bands from 227 k-points that symmetry leaves distinct, and misses further points near the edges by about 1 meV.", "The undoped values hang on the gap, and the coefficient above all on the assumption that electrons and holes have the same relaxation time. At 300 K they hold only for a perfect crystal, since a real one's defects can outnumber so few carriers.", "Each mass is that of one parabolic band with as many holes and the same conductivity or Seebeck coefficient. Those are of the holes alone, and count the undoped crystal's own among them.", "The values without an axis are for grains of all orientations side by side. In so low a symmetry the axes are the conductivity's principal ones, which are found anew at each doping and temperature.", "While one sign of carrier conducts, the coefficient depends on how the relaxation time changes with energy, and not on its length. The second set of values has scattering in proportion to the density of states, which in doped crystals missed measurements by more, nearly always falling short, and sometimes had the wrong sign.", "Doping only moves the Fermi level in the static crystal's bands, which is crude at 10²¹ per cm³. Phonon drag and polarons are left out, and whether the crystal can be so doped or so heated isn't calculated.", "The remaining notes are on the crystal's structure and ground state.", "The ground state's two gaps alone don't show whether spin–orbit coupling has inverted the bands.", "Without spin–orbit coupling, a narrow gap in r²SCAN+rVV10 of a compound of Sb, Te, Hg or Tl can be too wide as well as too narrow.", "With spin–orbit coupling a gap in r²SCAN+rVV10 is usually too narrow, unless the bands are inverted, so it needn't be nearer the real one than the gap without."], "caution": "Some of these results are doubtful; see the notes after them.", "structure": {"cell": {"a": 14.747, "b": 4.436, "c": 7.739, "beta": 99.67}, "sites": [["Hg", "2a", 0, 0, 0], ["Hg", "2a", 0.2449, 0, 0.7335], ["Zn", "2a", 0.4938, 0, 0.4837], ["Zn", "2a", 0.7486, 0, 0.2426], ["Te", "2a", 0.194, 0, 0.0683], ["Te", "2a", 0.4384, 0, 0.7892], ["Te", "2a", 0.6747, 0, 0.5302], ["Te", "2a", 0.9301, 0, 0.3169]], "relaxed_in": "r²SCAN+rVV10", "starting_structure": "a calculated one from the Alexandria database"}, "values": {"net_doping_per_cm3": [1e+18, 1e+19, 1e+20, 1e+21], "seebeck_coefficient_microvolt_per_K": {"300 K": [386, 215, 93, 28], "600 K": [288, 327, 162, 54], "900 K": [-83, 313, 212, 78]}, "seebeck_coefficient_with_scattering_by_density_of_states_microvolt_per_K": {"300 K": [253, 102, 49, 6], "600 K": [-318, 131, 92, 13], "900 K": [-193, -216, 99, 23]}, "seebeck_coefficient_by_axis_microvolt_per_K": {"best conducting": {"300 K": [359, 188, 84, 30], "600 K": [312, 307, 153, 58], "900 K": [-56, 314, 207, 85]}, "second": {"300 K": [420, 236, 93, 26], "600 K": [293, 335, 162, 51], "900 K": [-99, 314, 210, 76]}, "third": {"300 K": [424, 252, 105, 27], "600 K": [242, 352, 174, 52], "900 K": [-97, 309, 223, 71]}}, "conductivity_over_relaxation_time_1e18_per_ohm_m_s": {"300 K": [0.073, 0.66, 5.4, 42], "600 K": [0.079, 0.57, 5.2, 41], "900 K": [0.39, 0.59, 5.0, 39]}, "conductivity_over_relaxation_time_by_axis_1e18_per_ohm_m_s": {"best conducting": {"300 K": [0.12, 1.0, 6.6, 49], "600 K": [0.1, 0.76, 6.3, 48], "900 K": [0.43, 0.72, 5.9, 47]}, "second": {"300 K": [0.058, 0.57, 5.4, 40], "600 K": [0.074, 0.54, 5.1, 39], "900 K": [0.38, 0.56, 4.8, 37]}, "third": {"300 K": [0.039, 0.38, 4.3, 37], "600 K": [0.061, 0.41, 4.3, 36], "900 K": [0.36, 0.48, 4.1, 34]}}, "undoped_seebeck_coefficient_microvolt_per_K": {"300 K": -419, "600 K": -218, "900 K": -148}, "undoped_seebeck_coefficient_with_scattering_by_density_of_states_microvolt_per_K": {"300 K": -523, "600 K": -252, "900 K": -167}, "undoped_seebeck_coefficient_by_axis_microvolt_per_K": {"best conducting": {"300 K": -337, "600 K": -190, "900 K": -130}, "second": {"300 K": -486, "600 K": -241, "900 K": -162}, "third": {"300 K": -453, "600 K": -224, "900 K": -153}}, "undoped_conductivity_over_relaxation_time_1e18_per_ohm_m_s": {"300 K": 0.0016, "600 K": 0.1, "900 K": 0.48}, "undoped_conductivity_over_relaxation_time_by_axis_1e18_per_ohm_m_s": {"best conducting": {"300 K": 0.0019, "600 K": 0.11, "900 K": 0.52}, "second": {"300 K": 0.0016, "600 K": 0.1, "900 K": 0.48}, "third": {"300 K": 0.0015, "600 K": 0.094, "900 K": 0.45}}, "undoped_carriers_of_each_sign_per_cm3": {"300 K": 2500000000000000.0, "600 K": 2e+17, "900 K": 1.2e+18}, "fermi_level_below_the_valence_band_top_eV": {"300 K": [-0.04, 0.03, 0.14, 0.45], "600 K": [-0.16, -0.04, 0.11, 0.44], "900 K": [-0.26, -0.13, 0.07, 0.42]}, "conductivity_mass_in_electron_masses": {"300 K": [0.38, 0.43, 0.52, 0.67], "600 K": [0.49, 0.49, 0.54, 0.69], "900 K": [0.54, 0.54, 0.57, 0.72]}, "seebeck_mass_in_electron_masses": {"300 K": [0.43, 0.51, 0.71, 0.93], "600 K": [0.63, 0.65, 0.73, 0.91], "900 K": [0.72, 0.73, 0.77, 0.91]}, "highest_power_factor_over_relaxation_time_1e10_W_per_m_K2_s": {"300 K": 4.7, "600 K": 15, "900 K": 27}, "doping_at_that_power_factor_per_cm3": {"300 K": 9e+19, "600 K": 2e+20, "900 K": 4e+20}, "seebeck_coefficient_at_that_power_factor_microvolt_per_K": {"300 K": 96, "600 K": 114, "900 K": 126}, "with_a_coefficient_of_at_least_100_microvolt_per_K": {"highest_power_factor_over_relaxation_time_1e10_W_per_m_K2_s": {"300 K": 4.7}, "doping_at_that_power_factor_per_cm3": {"300 K": 8e+19}, "seebeck_coefficient_at_that_power_factor_microvolt_per_K": {"300 K": 101}}, "gap_of_these_bands_eV": 0.31}, "ground_state": {"method": "r²SCAN+rVV10", "program": "dft", "energy_above_hull_meV_per_atom": 8, "magnetic_order": "none"}, "notes_on_the_results": {"notes": ["The undoped crystal's own electrons and holes change the coefficient by 10 μV/K or more up to 10¹⁸ per cm³ at 600 K and up to 10¹⁹ at 900 K, and the second set's often at heavier doping and lower temperature too. Those values, of which some even have their sign reversed, hang on the gap, and on giving electrons and holes the same relaxation time. r²SCAN usually makes a gap too narrow. HSE06 gives these bands a gap of 0.72 eV.", "The bands have a gap of 0.31 eV, against a gap of 0.54 eV without spin–orbit coupling.", "Within 0.3 eV of their top, the valence bands have maxima at Γ (one valley) and at Γ (one valley, 0.08 eV lower).", "The highest power factor is sought among the dopings of 10¹⁷ to 10²¹ per cm³ that give the coefficient the carriers' own sign, and leave the Fermi level within 0.5 eV of the gap. At 300 K its coefficient is under 100 μV/K in size, so the carriers' own conduction of heat would leave a poor thermoelectric."]}, "run_times": {"this_property": ["r²SCAN single point, 2 runs (8 atoms): 12 s (36 k-points) and 31 s (160 k-points) on 4 vCPUs (AMD EPYC).", "r²SCAN single point with band energies (8 atoms, 96 k-points, bands at 141 k-points): 16 s on 16 vCPUs (AMD EPYC).", "r²SCAN single point with band energies, 2 runs (8 atoms, 96 k-points): 24 s (bands at 5 k-points) and 25 s (bands at 11 k-points) on 4 vCPUs (AMD EPYC).", "r²SCAN+SOC single point with band energies, 4 runs (8 atoms, 80 k-points): from 44 s (bands at 22 k-points) to 1.9 min (bands at 100 k-points) on 16 vCPUs (Intel Xeon), summing to 4.9 min.", "BoltzTraP2, band interpolation and Boltzmann transport (8 atoms, 12 bands, 227 irreducible k-points): 21 s on 4 vCPUs (AMD EPYC).", "BoltzTraP2, band interpolation and search for valleys (8 atoms, 12 bands, 227 irreducible k-points): 14 s on 4 vCPUs (AMD EPYC).", "Together these used 92 vCPU-minutes."]}}